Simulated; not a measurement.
{"formula": "MoNiPt", "space_group": "Imm2", "property": "orbital make-up of the electronic states", "method": {"name": "r²SCAN, with Löwdin's projections of the states", "program": "our DFT code", "known_error": "In our tests on 61 crystals, our DFT code and VASP agreed within 0.05 eV on a centre and 1 point on a share nine times in ten, but another choice of orbitals often changes a share by 10 to 60% of itself, and typically moves a centre by 0.1 eV, or by 0.3 for an early metal's d and 0.7 for a metal's p."}, "notes": ["Our DFT code projects the states on free atoms' orbitals, made orthogonal by Löwdin's method, and our own script averages over energy, so counts and shares are approximate.", "A shell's centre is the mean energy of the middle 80% of its filled states, over all its element's atoms, and its marks are the means around their 10% and 90% points. Its count includes its share of the bonds, so a formally empty shell has one too.", "Energies are from the Fermi level, and states are counted down to −12 eV, or −17 for Mo 4d. A shell may have gaps between its marks, so its centre is a mean and needn't be a level. Weight in a distant band can pull a mark far out, and the centre too.", "Densities of states are of both spins, and are converged to about 5%, except beside narrow peaks and in dips. Those at the Fermi level are averaged over about 0.1 eV, so beside a steep edge they take in its tail.", "The rest of the states lies in shells that aren't named, such as most elements' outer s, or in no orbital, as between the atoms. Most metals' empty p shells aren't projected on, so their neighbours' counts and shares take in part of that weight.", "These states are calculated without spin–orbit coupling, which would split Pt 5d."], "structure": {"cell": {"a": 2.709, "b": 3.772, "c": 8.024}, "sites": [["Mo", "2a", 0, 0, 0], ["Ni", "2a", 0, 0, 0.3421], ["Pt", "2a", 0, 0, 0.6735]], "relaxed_in": "r²SCAN", "starting_structure": "a calculated one from the Alexandria database"}, "values": {"filled_shells": {"Mo 4d": {"electrons_per_atom": 5.3, "centre_eV": -3.16, "lower_mark_eV": -6.1, "upper_mark_eV": -0.7}, "Ni 3d": {"electrons_per_atom": 8.8, "centre_eV": -1.94, "lower_mark_eV": -3.9, "upper_mark_eV": -0.8}, "Pt 5d": {"electrons_per_atom": 8.8, "centre_eV": -4.46, "lower_mark_eV": -6.3, "upper_mark_eV": -1.7}}, "states_at_the_fermi_level_per_eV_per_atom": 0.64, "mean_states_per_eV_per_atom_in_ranges_from_the_fermi_level": {"−1.5 to 0 eV": 1.19, "−0.3 to 0 eV": 0.67, "0 to 0.3 eV": 0.6, "0 to 1.5 eV": 0.8}, "shares_at_the_fermi_level_percent": {"Mo 4d": 47, "Ni 3d": 29, "Pt 5d": 16, "the rest": 9}, "states_at_the_fermi_level_per_eV_per_atom_of_its_element": {"Mo 4d": 0.9, "Ni 3d": 0.56, "Pt 5d": 0.3}}, "ground_state": {"method": "r²SCAN", "program": "our DFT code", "energy_above_hull_meV_per_atom": 10, "magnetic_order": "none"}, "notes_on_the_results": {"notes": ["Within 1.5 eV of the Fermi level the density of states, per eV and atom and averaged over about 0.1 eV, is highest (2.21) at −1.30 eV. Within 1.5 eV of the Fermi level it is lowest (0.59) at +0.30 eV."]}, "run_times": {"this_property": ["Our DFT code, r²SCAN single point with density of states (3 atoms, 14×14×14 k-mesh, 25×25×25 k-mesh for the density of states): 30 s on 16 vCPUs (Intel Xeon)."]}}